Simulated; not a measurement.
{"formula": "Y2CoCuC", "space_group": "P4/mmm", "property": "orbital make-up of the electronic states", "method": {"name": "r²SCAN, with Löwdin's projections of the states", "program": "our DFT code", "known_error": "In our tests on 61 crystals, our DFT code and VASP agreed within 0.05 eV on a centre and 1 point on a share nine times in ten, but another choice of orbitals often changes a share by 10 to 60% of itself, and typically moves a centre by 0.1 eV, or by 0.3 for an early metal's d and 0.7 for a metal's p."}, "notes": ["Our DFT code projects the states on free atoms' orbitals, made orthogonal by Löwdin's method, and our own script averages over energy, so counts and shares are approximate.", "A shell's centre is the mean energy of the middle 80% of its filled states, over all its element's atoms, and its marks are the means around their 10% and 90% points. Its count includes its share of the bonds, so a formally empty shell has one too.", "Energies are from the Fermi level, and states are counted down to −12 eV, or −17 for Y 4d and C 2p. A shell may have gaps between its marks, so its centre is a mean and needn't be a level. Weight in a distant band can pull a mark far out, and the centre too.", "Densities of states are of both spins, and are converged to about 5%, except beside narrow peaks and in dips. Those at the Fermi level are averaged over about 0.1 eV, so beside a steep edge they take in its tail.", "The rest of the states lies in shells that aren't named, such as most elements' outer s, or in no orbital, as between the atoms. Most metals' empty p shells aren't projected on, so their neighbours' counts and shares take in part of that weight.", "The d shell of Y is wide enough to take in part of the neighbours' states, so its weight in the filled states and at the Fermi level can be too high.", "The remaining notes are on the crystal's structure and ground state.", "r²SCAN puts the magnetic metals Cr, Fe and Co too low in energy beside many of their compounds, so one that has been made can seem unstable, most of all where that element is among its competing phases."], "caution": "The crystal's structure or ground state is in some doubt; see the notes after the results.", "structure": {"cell": {"a": 4.944, "c": 3.588}, "sites": [["Y", "2e", 0, 0.5, 0.5], ["Co", "1a", 0, 0, 0], ["Cu", "1c", 0.5, 0.5, 0], ["C", "1b", 0, 0, 0.5]], "relaxed_in": "r²SCAN", "starting_structure": "a calculated one from the Open Quantum Materials Database"}, "values": {"filled_shells": {"Y 4d": {"electrons_per_atom": 2.1, "centre_eV": -2.31, "lower_mark_eV": -6.0, "upper_mark_eV": -0.4}, "Co 3d": {"electrons_per_atom": 7.7, "centre_eV": -2.28, "lower_mark_eV": -4.5, "upper_mark_eV": -1.0}, "Cu 3d": {"electrons_per_atom": 9.7, "centre_eV": -2.95, "lower_mark_eV": -3.3, "upper_mark_eV": -2.4}, "C 2p": {"electrons_per_atom": 3.4, "centre_eV": -3.53, "lower_mark_eV": -5.4, "upper_mark_eV": -1.4}}, "states_at_the_fermi_level_per_eV_per_atom": 0.42, "mean_states_per_eV_per_atom_in_ranges_from_the_fermi_level": {"−1.5 to 0 eV": 0.64, "−0.3 to 0 eV": 0.44, "0 to 0.3 eV": 0.38, "0 to 1.5 eV": 0.7}, "shares_at_the_fermi_level_percent": {"Y 4d": 45, "Co 3d": 26, "C 2p": 5, "Cu 3d": 3, "the rest": 21}, "states_at_the_fermi_level_per_eV_per_atom_of_its_element": {"Y 4d": 0.48, "Co 3d": 0.54, "Cu 3d": 0.069, "C 2p": 0.11}}, "ground_state": {"method": "r²SCAN", "program": "our DFT code", "energy_above_hull_meV_per_atom": 1, "magnetic_order": "antiferromagnetic"}, "notes_on_the_results": {"notes": ["Within 1.5 eV of the Fermi level the density of states, per eV and atom and averaged over about 0.1 eV, is highest (1.50) at −1.35 eV. Within 1.5 eV of the Fermi level it is lowest (0.34) at +0.15 eV.", "The remaining notes are on the crystal's structure and ground state.", "DFT often gives a metal weak moments that the real one lacks, so this one's may not be real."]}, "run_times": {"this_property": ["Our DFT code, r²SCAN single point with density of states, 2 runs (10 atoms, 245 k-points, 1,521-point k-mesh for the density of states, spin-polarised): 23 to 33 s each on 16 vCPUs (AMD EPYC)."]}}